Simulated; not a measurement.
{"formula": "Sc0.5Bi0.5VO4", "space_group": "I4_1/amd", "property": "random alloy", "of": {"alloy": "Sc1-xBixVO4", "x": 0.5}, "method": {"name": "r²SCAN on a special quasirandom cell of 96 atoms, at 0 K and without the entropy of mixing; the gap is HSE06's without spin–orbit coupling, self-consistent on one k-point, plus what a dense mesh adds in the end members, and with degenerate band edges averaged", "program": "The DFT code, and icet 4.0 for the arrangement", "known_error": "In our tests on 25 oxides of early transition metals to which it gave 2 to 4 eV, HSE06 missed the measured gap, mostly an edge of absorption, by 0.4 eV on average, and was usually too wide."}, "notes": ["The gap with spin–orbit coupling is HSE06's, less the 0.02 eV that the coupling takes from the end members' gaps in r²SCAN, in proportion.", "In our tests two codes' mixing energies differed by up to 1.3 meV per atom, which here would be 0.03 eV in the interaction parameter.", "The distances are means over each shared site's 8 nearest atoms.", "Our list of phases has no other structure of this formula, so none was compared.", "Coordinates of k are in the reciprocal axes of the conventional cell."], "caution": "Some of these results are doubtful; see the notes after them.", "structure": {"origin_choice": 2, "cell": {"a": 7.047, "c": 6.292}, "sites": [[{"Sc": 0.5, "Bi": 0.5}, "4a", 0, 0.75, 0.125], ["V", "4b", 0, 0.25, 0.375], ["O", "16h", 0, 0.0632, 0.2021]], "relaxed_in": "r²SCAN", "starting_structure": "one between the relaxed ScVO4 and BiVO4, both begun in the structure of ScVO4, which is a measured one from the Crystallography Open Database"}, "values": {"band_gap_eV": 3.89, "band_gap_with_spin_orbit_eV": 3.87, "gap_type": null, "bowing_at_this_x_eV": null, "end_members_gaps_in_this_structure_eV": {"ScVO4": 4.16, "BiVO4": 3.75}, "mixing_energy_meV_per_atom": 22.1, "interaction_parameter_eV_per_shared_site": 0.53, "formation_energy_eV_per_atom": -2.605, "density_g_per_cm3": 5.14, "volume_Å3_per_atom": 13.02, "volume_above_vegards_law_percent": 0.3, "mean_nearest_neighbour_distances_Å": {"Sc–O": 2.29, "Bi–O": 2.42}}, "ground_state": {"method": "r²SCAN", "program": "dft", "energy_above_hull_meV_per_atom": 22}, "notes_on_the_results": {"notes": ["The valence top has only 2% of its weight near k = (0, 0, 0.67), unlike an end member's, so the gap counts as neither direct nor indirect. It may be narrower in a larger cell.", "The bowing has no value, since a band edge is unlike the end members'. Taken as they stand, the gaps would give 2.08 eV.", "That figure is of the gap from near k = (0, 0, 0.67) to Γ, which is 4.59 eV in ScVO4 and 4.23 in BiVO4.", "The structure is the supercell's average, in ScVO4's symmetry, and the atoms lie up to 0.28 Å from its sites. A learned potential took the relaxation's first steps, and DFT finished it.", "The formation energy is relative to rhombohedral Bi, hcp Sc (ferromagnetic in r²SCAN, unlike the real metal; the moments lower it by about 40 meV per atom), bcc V and O₂ molecules."]}, "run_times": {"this_property": ["r²SCAN single point, 7 runs (12 atoms): from 6 s (4×4×4 k-mesh, spin-polarised) to 9 s (256 k-points) on 4 vCPUs, summing to 49 s.", "r²SCAN relaxation, 4 runs (12 atoms): from 6 s (4×4×4 k-mesh, 2 steps) to 10 s (72 k-points, 7 steps) on 4 vCPUs, summing to 36 s.", "r²SCAN relaxation (96 atoms, 2×2×2 k-mesh, 5 steps): 72 s on 16 vCPUs (AMD EPYC).", "r²SCAN single point with band energies, 7 runs (12 atoms): from 5 s (2×2×2 k-mesh, bands at 2 k-points) to 10 s (4×4×4 k-mesh, bands at 61 k-points) on 4 vCPUs, summing to 52 s.", "r²SCAN single point with band energies (96 atoms, 1 k-point, bands at 2 k-points): 18 s on 16 vCPUs (AMD EPYC).", "The learned potential PET-OMat, first guess at the structure, which DFT may not use (12 atoms): 17 s on 4 vCPUs (AMD EPYC).", "The learned potential PET-MAD, relaxations of the shaken end members, with the choice of their supercell (96 atoms): 62 s on 4 vCPUs (AMD EPYC).", "HSE06 single point with band energies, 4 runs (12 atoms, bands at 2 k-points): from 11 s (32 k-points) to 41 s (4×4×4 k-mesh) on 16 vCPUs (AMD EPYC), summing to 1.8 min.", "icet and the learned potential PET-MAD, search for a special quasirandom structure, and its relaxation to start DFT from (96 atoms): 1.7 min on 4 vCPUs (AMD EPYC).", "r²SCAN+SOC single point with band energies, 2 runs (12 atoms, 2×2×2 k-mesh, bands at 2 k-points): 7 to 8 s each on 4 vCPUs (AMD EPYC).", "HSE06 single point with unfolded bands (96 atoms, 1 k-point, bands at 2 k-points): 19 min on 16 vCPUs (AMD EPYC).", "Together these used 6.3 vCPU-hours.", "Its runs, timed or not, include those on its pure end members."]}}